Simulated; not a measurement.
{"formula": "AlF3", "space_group": "R-3c", "property": "point defect", "of": {"defect": "interstitial W"}, "method": {"name": "HSE06 supercell at one k-point, with the atoms relaxed from where r²SCAN left them after a search in PBEsol, and corrected for its size, with r²SCAN's changes of energy in a larger supercell of 152 atoms", "program": "VASP 6.6.1, with our DFT code for the band gap and the permittivities, and pydefect 0.10.1 for the correction", "known_error": "Twelve levels of V to Ni in five semiconductors, none an oxide or halide, lay 0.2 eV too near the valence band on average and up to 0.75; those tests had no larger supercell, no relaxation in the hybrid and no 4d or 5d guest. This method failed a later check on impurities of many sorts, though it would have passed without the cases in Ge. It missed 11 of 52 measured levels, and we allowed at most a fifth. With each missed one put at a band edge, it was off by 17% of the gap on average, and a guess of mid-gap by 24%. That leaves out 54 more, which it hadn't settled or hadn't been run for. Of the 33 in hosts other than Ge it missed 2, and was off by 9%, against that guess's 24%."}, "notes": ["Charges from +6 to −4 were calculated, in a supercell of 64 atoms whose images lie 9.8 Å apart. There, at one mean-value k-point, away from Γ, VASP relaxed 42 defect structures with PBEsol, and then, with r²SCAN, the best at each charge that the defect held. A relaxation stops, often at its first step in the second functional, once it is predicted to gain under 4 meV more in the first or 8 meV in the second, and that gain is counted. One that runs out of steps may have up to 50 meV left. The size correction (after Kumagai and Oba) uses a static permittivity of 4.7 to 4.9 by axis.", "Spin–orbit coupling is left out, though it is strong in the 5d shell of W, so any level or spin that involves that shell is less sure.", "The remaining notes are on the crystal's structure and ground state.", "The gap of a halide in r²SCAN is typically 25 to 35% too narrow, by our tests."], "caution": "Some of these results are doubtful; see the notes after them.", "structure": {"cell": {"a": 4.884, "c": 12.482}, "sites": [["Al", "6b", 0, 0, 0], ["F", "18e", 0.4136, 0, 0.25]], "relaxed_in": "r²SCAN", "starting_structure": "a measured one from the Crystallography Open Database"}, "values": {"stable_charges": null, "transition_levels": null}, "ground_state": {"method": "r²SCAN", "program": "our DFT code", "energy_above_hull_meV_per_atom": 0, "magnetic_order": "none"}, "notes_on_the_results": {"notes": ["VASP then relaxed the perfect cell and eleven of the defect's structures in HSE06, on the same lattice. The perfect cell's atoms moved by up to 0.01 Å, which gained 0.01 eV, and the defect's structures were given the same moves beforehand. The valence-band top is the perfect cell's highest level, moved by r²SCAN's step from its k-point to the true top. The gap of 10.52 eV is HSE06's by our DFT code on r²SCAN's structure, plus the 0.01 eV by which relaxing widened it at the cell's k-point.", "With r²SCAN, VASP also relaxed the states that are stable or nearly so in a larger supercell, of 152 atoms whose images lie 12.5 Å apart, and corrected them likewise. That changed their energies by +0.08 eV at +5, +0.11 eV at +4, +0.03 eV at +3, +0.14 eV at +2, +0.01 eV at +1, −0.29 eV at 0, −0.47 eV at −1, −0.72 eV at −2 and −0.53 eV at −3. HSE06 wasn't run in that cell, and its energies at those charges are given the same changes. A still larger cell might move a level by up to as much again, either way.", "Its levels in HSE06 aren't settled, since not every run finished soundly.", "Counting from the valence-band top, the study from r²SCAN's energies, in HSE06's gap of 10.51 eV on r²SCAN's structure, has (+5/+4) at 0.21 eV; (+4/+3) at 1.80 eV; (+3/+2) at 3.95 eV; (+2/+1) at 6.69 eV; (+1/0) at 7.79 eV; (0/−1) at 9.07 eV; (−1/−2) at 9.45 eV; (−2/−3) at 10.09 eV.", "These further numbers aren't settled. A state at a charge of +5 isn't counted, since in the hybrid even the atoms far from the defect moved a long way. If it is counted, then by HSE06's own states, at +6, +5, +4, +3, +2, +1, 0, −1, −2, −3 and −4, (+5/+4) lies 0.98 eV above the valence-band top, (+4/+3) lies 1.65 eV above the valence-band top, (+3/+2) lies 4.03 eV above the valence-band top, (+2/+1) lies 3.90 eV below the conduction-band bottom, (+1/0) lies 2.63 eV below the conduction-band bottom, (0/−1) lies 1.52 eV below the conduction-band bottom, (−1/−2) lies 1.24 eV below the conduction-band bottom and (−2/−3) lies 0.40 eV below the conduction-band bottom.", "Only its likeliest places were calculated, so a lower one may have been missed. At a charge of −2 the larger supercell changed the energy by far more than is usual, so the two cells may have relaxed to different structures, and the energies and levels there are less sure.", "The functionals r²SCAN and DD-RSH-CAM agree that this defect can turn positive (a donor level) or negative (an acceptor level), but not on its charges: in r²SCAN it is stable at a charge of +5, +4, +3, +2, +1, 0, −1, −2 and −3; in DD-RSH-CAM at +5, +4, +3, +2, +1, 0, −2 and −3. A level counts here however deep it is, and needn't dope the crystal. Further charges may be stable in DD-RSH-CAM. The defect has no settled list of charges in HSE06. Of the levels that can be compared, (+5/+4) differs most: r²SCAN and DD-RSH-CAM put it 2% and 23% of the way up their gaps, and differ by 21% of the gap. Levels that aren't settled in HSE06 are left out of this comparison, and the functionals may differ more on those. These results aren't independent: each hybrid starts from r²SCAN's structures and spins and tries no other charge, and r²SCAN takes HSE06's band edges."]}, "run_times": {"this_property": ["Our DFT code, r²SCAN single point (8 atoms, 5×5×5 k-mesh): 4 s on 4 vCPUs (AMD EPYC).", "Our DFT code, HSE06 single point with band energies (8 atoms, 4×4×4 k-mesh, bands at 1 k-point): 8 s on 16 vCPUs (AMD EPYC).", "Our DFT code, r²SCAN single point with band energies (8 atoms, 6×6×6 k-mesh, bands at 4 k-points): 4 s on 4 vCPUs (AMD EPYC).", "Our DFT code, r²SCAN DFPT Γ-point phonons, permittivity and Born charges with their ground state (8 atoms, 5×5×5 k-mesh, further k-points of its own for the field's response): 8 s on 16 vCPUs (AMD EPYC).", "pydefect, finite-size charge corrections, 65 runs: 1 to 4 s each on 4 vCPUs, summing to 2.6 min.", "Its runs, timed or not, include those on the perfect crystal, and the semilocal search for the defect's structures."]}}